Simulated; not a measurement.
{"series": "HI* → H* + I* on CoSi(100)", "what_changes": "the layer that covers the face", "about": "These values are gathered from the members' own records, and the series may have further members that aren't given here. A pair of members is compared in the methods that have both. The methods disagree on it if two put it in opposite orders, each by more than any stated margin, and it's otherwise too close to tell if one is within that margin. Signs are counted likewise. A percentage is null where the mean size is within the margin. Agreement between methods doesn't show that they're right.", "quantities": [{"quantity": "the top above the free molecule, in eV", "methods_and_checks": ["Plane-wave PAW DFT. rev-vdW-DF2 made the structures and vibrations, from starts that learned potentials proposed, and r²SCAN+rVV10, optB88-vdW and RPBE are single points on those structures. optB88-vdW is close kin to rev-vdW-DF2, so their agreement shows little. RPBE has no dispersion, so it binds large fragments too weakly, to the slab and to each other. A star marks what is adsorbed. Energies are electronic, with no zero-point energy unless they say so. PET-MAD ran with D3 dispersion. A covered cell keeps its whole layer, and no barrier to getting through that is counted. Against 15 barriers of small molecules on Ru, Rh, Ir and NiAl, derived from measurements (three are those of functionals that match molecular beams, one of them RPBE), the mean absolute error was 0.41 eV (46% of the mean size) in rev-vdW-DF2, 0.50 (55%) in r²SCAN+rVV10, 0.35 (39%) in optB88-vdW and 0.16 (18%) in RPBE. On average rev-vdW-DF2 put the 7 from the gas 0.56 eV (77%) too low, the 5 splittings on the surface 0.29 eV (31%) too low and the 3 recombinations 0.28 eV (22%) too high. In rev-vdW-DF2, 29 differences between them of over 0.2 eV (0.87 on average) were 58% off, and 86% had the right sign. So rev-vdW-DF2 missed our pass mark (0.2 eV and 25%, with differences under 50% off and 85% right in sign). RPBE met it. Trends between faces are barely tested. No measured case had a halogen, a precursor or a large ligand, or was on Mo or a silicide. That check is of clean faces. Among spectators only two values were checked, water's binding among O on Ru and CO's barrier to burning among O on Rh (with 0.44 of a layer, against the measured 0.5), and the mean absolute error was 0.18 eV (20% of the mean size) in rev-vdW-DF2, 0.33 (37%) in r²SCAN+rVV10, 0.18 (21%) in optB88-vdW and 0.27 (30%) in RPBE. These are too few for a pass."], "members": [{"member": "none", "note": "The saddle's mode hardly changes the reacting I–H distance, so it's mainly another motion, such as a turn, a slide or an approach to the slab.", "rev-vdW-DF2": -0.72, "r²SCAN+rVV10": -0.77, "optB88-vdW": -0.71, "RPBE": -0.15}, {"member": "I*, 7 in the cell, or 6.0 a nm²", "rev-vdW-DF2": 0.32, "r²SCAN+rVV10": 0.34, "optB88-vdW": 0.38, "RPBE": 1.24}], "agreement": {"margin": 0.05, "all methods but RPBE": {"on_each_member's_sign": {"agree": 2, "disagree": 0}, "on_each_pair's_order": {"agree": 1, "disagree": 0}}, "all methods": {"on_each_member's_sign": {"agree": 2, "disagree": 0}, "on_each_pair's_order": {"agree": 1, "disagree": 0}}, "r²SCAN+rVV10 against rev-vdW-DF2": {"on_each_member's_sign": {"agree": 2, "disagree": 0}, "on_each_pair's_order": {"agree": 1, "disagree": 0}, "mean_difference": -0.015, "mean_absolute_difference_as_percent_of_the_mean_size": 6.7, "mean_absolute_difference_in_changes_between_members_as_percent_of_their_mean_size": 6.7}, "optB88-vdW against rev-vdW-DF2": {"on_each_member's_sign": {"agree": 2, "disagree": 0}, "on_each_pair's_order": {"agree": 1, "disagree": 0}, "mean_difference": 0.035, "mean_absolute_difference_as_percent_of_the_mean_size": 6.7, "mean_absolute_difference_in_changes_between_members_as_percent_of_their_mean_size": 4.8}, "RPBE against rev-vdW-DF2": {"on_each_member's_sign": {"agree": 2, "disagree": 0}, "on_each_pair's_order": {"agree": 1, "disagree": 0}, "mean_difference": 0.745, "mean_absolute_difference_as_percent_of_the_mean_size": 143.3, "mean_absolute_difference_in_changes_between_members_as_percent_of_their_mean_size": 33.7}}}]}